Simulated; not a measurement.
{"formula": "Cu2CdSnS4", "space_group": "Pmn2_1", "property": "electric field gradients and quadrupole couplings", "method": {"name": "r²SCAN", "program": "dft", "known_error": "In our tests on 74 crystals, 83 quadrupole couplings of various elements lay typically 10% from the measured ones, and within 25% four times in five, though small ones can be far off."}, "notes": ["The gradients are for atoms at rest. Vzz is the tensor's principal value of largest size. A coupling is the size of eQVzz/h, for the isotope's tabulated quadrupole moment Q (Stone, IAEA, INDC(NDS)-0833, 2021). A site's number counts its element's sites in the structure's order.", "Spin–orbit coupling is left out, which can move the gradients at and beside Sn. In our tests it moved some heavy elements' by next to nothing, and Bi's in Bi₂Se₃ by over half.", "The remaining notes are on the crystal's structure and ground state.", "r²SCAN puts Cu's and Ag's filled d levels too high, so such a compound's gap is typically 0.6 to 1.1 eV too narrow, and can close."], "caution": "Some of these results are doubtful; see the notes after them.", "values": {"sites": {"Cu": {"Vzz_1e21_V_per_m2": -1.14, "asymmetry": 0.88, "Vzz_axis": "at 62° to its shortest bond (to S)", "isotope": "63Cu", "quadrupole_coupling_size_MHz": 6.07, "highest_NQR_line_MHz": 3.4}, "Cd": {"Vzz_1e21_V_per_m2": 0.84, "asymmetry": 0.51}, "Sn": {"Vzz_1e21_V_per_m2": 0.91, "asymmetry": 0.33}, "S1": {"Vzz_1e21_V_per_m2": 10.3, "asymmetry": 0.34, "isotope": "33S", "quadrupole_coupling_size_MHz": 17.3, "highest_NQR_line_MHz": 8.81}, "S2": {"Vzz_1e21_V_per_m2": 10.9, "asymmetry": 0.19, "isotope": "33S", "quadrupole_coupling_size_MHz": 18.4, "highest_NQR_line_MHz": 9.23}, "S3": {"Vzz_1e21_V_per_m2": 10.1, "asymmetry": 0.28, "isotope": "33S", "quadrupole_coupling_size_MHz": 16.9, "highest_NQR_line_MHz": 8.57}}}, "structure": {"cell": {"a": 7.853, "b": 6.719, "c": 6.43}, "sites": [["Cu", "4b", 0.2504, 0.1677, 0], ["Cd", "2a", 0, 0.3335, 0.5015], ["Sn", "2a", 0, 0.6737, 0.9994], ["S", "2a", 0, 0.3235, 0.8981], ["S", "2a", 0, 0.6951, 0.3787], ["S", "4b", 0.257, 0.1477, 0.3573]], "relaxed_in": "r²SCAN", "starting_structure": "a guess, made by putting other elements into a known structure and scaling its cell"}, "ground_state": {"method": "r²SCAN", "program": "dft", "energy_above_hull_meV_per_atom": 9, "magnetic_order": "none"}, "notes_on_the_results": {"notes": ["By Löwdin's projections, Cu's d orbitals hold 9.80 electrons, and dxy + dx²−y² − (dxz + dyz)/2 − dz² is −0.03, with z along the axis of Vzz. These counts move charge from anions to cations, so they compare only between sites with like neighbours, and to about 0.03 electron. A positive imbalance makes Vzz more positive, but uneven p orbitals, which aren't counted, often outweigh it.", "Where the asymmetry is near 1, Vzz's sign and axis say little."]}, "run_times": {"this_property": ["r²SCAN single point with electric field gradients (16 atoms, 120 k-points): 34 s on 4 vCPUs (AMD EPYC).", "r²SCAN single point (16 atoms, 120 k-points): 52 s on 4 vCPUs (AMD EPYC).", "Together these used 5.7 vCPU-minutes."]}}